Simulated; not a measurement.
{"formula": "KBa3RuO6", "space_group": "R-3c", "property": "refractive index and optical absorption", "method": {"name": "r²SCAN by independent particles, moved to HSE06's gap, without excitons, local fields, phonons or spin–orbit coupling", "program": "dft", "known_error": "We have no test on magnets, and in our tests on 54 other crystals with direct gaps over 1.2 eV, it missed the refractive index measured below the gap by 3% on average."}, "notes": ["In a magnet one shift for all transitions is crude, and those within an ion's own shell, which colour many such crystals, are missing.", "The onsets share the error of HSE06's gap. In our one test on a magnet of a 4d or 5d metal HSE06's gap was about 2 eV wider than the measured one, and in 44 magnetic insulators of 3d metals it missed by 0.7 eV on average.", "Coordinates of k are in the reciprocal axes of the conventional cell.", "The remaining notes are on the crystal's structure and ground state.", "r²SCAN can choose the wrong magnetic order, or give one to a crystal that really has none."], "caution": "The crystal's structure or ground state is in some doubt; see the notes after the results.", "structure": {"cell": {"a": 10.072, "c": 12.684}, "sites": [["K", "6a", 0, 0, 0.25], ["Ba", "18e", 0.3596, 0, 0.25], ["Ru", "6b", 0, 0, 0], ["O", "36f", 0.0186, 0.171, 0.4101]], "relaxed_in": "r²SCAN", "starting_structure": "a guess, made by putting other elements into another crystal's structure, and relaxing or resizing it with learned potentials"}, "values": {"refractive_index_at_long_wavelengths": 2.11, "electronic_permittivity": 4.45, "refractive_index_at_589_nm": 2.22, "refractive_index_at_589_nm_by_polarisation": {"across c": 2.23, "along c": 2.18}, "birefringence_at_long_wavelengths": 0.038, "birefringence_at_589_nm": 0.053, "abbe_number": 10, "onset_of_direct_absorption_at_1_per_μm_eV": 2.9, "onset_above_band_gap_eV": 0.02, "onset_of_direct_absorption_at_10_per_μm_eV": 2.98, "direct_absorption_at_589_nm_per_μm": 0, "efficiency_of_an_ideal_solar_cell_0.5_μm_thick_by_direct_absorption_percent": 4.0}, "ground_state": {"method": "r²SCAN", "program": "dft", "energy_above_hull_meV_per_atom": 0, "magnetic_order": "antiferromagnetic"}, "notes_on_the_results": {"notes": ["Every transition is moved up by 1.29 eV, which makes the least direct gap 2.90 eV, as in HSE06. The band gap in HSE06 is 2.88 eV, and without phonons nothing is absorbed between the two.", "The transition across r²SCAN's least direct gap, at the zone-boundary point k = (0, 0, 1.5), is weak: its Kane energy 2|p|²/m is 0.06 eV, as a mean over polarisations (0.09 across c and 0.00 along c). That is summed over the 2 transitions within about 0.03 eV of the lowest. No transition at that point up to 3.0 eV higher has a mean Kane energy of 1 eV. But absorption is strong just above that gap, so the transition across the least direct gap doesn't describe the edge.", "The polarisations' onsets lie close together: their spread, from where one reaches 1 per μm to where all do, is 0.03 eV.", "Up to 10 eV, the mean ε₂, smoothed by 0.1 eV, has 5 peaks, of which the lowest in energy and the most prominent are 2.0 at 3.1 eV, 4.6 at 4.5 eV, 3.9 at 6.4 eV and 5.0 at 7.5 eV.", "Sunlight (AM1.5G) offers 2.6 mA/cm² above the band gap of 2.88 eV, of which a film 500 nm thick on a mirror, with no reflection at its front, absorbs 1.7. With only the radiative loss of a perfect absorber with that gap, a film's efficiency would be 4.0%.", "The remaining notes are on the crystal's structure and ground state.", "Without a U, the gap in r²SCAN of a compound with moments on an open d shell can be several times too narrow.", "The ground state leaves out spin–orbit coupling, which is strong on Ru, and can change or remove the moments, and with them the order and any gap."]}, "run_times": {"this_property": ["HSE06 single point with band energies (22 atoms, 3×3×3 k-mesh, bands at 3 k-points, spin-polarised): 2.0 min on 16 vCPUs (Intel Xeon).", "r²SCAN single point with independent-particle optics (22 atoms, 108 k-points, 206 bands, k·p interpolation between the k-points, spin-polarised): 2.5 min on 16 vCPUs (Intel Xeon).", "r²SCAN single point with independent-particle optics (22 atoms, 108 k-points, 1 k-point for the optics, 74 empty bands, spin-polarised): 38 s on 16 vCPUs (Intel Xeon).", "Together these used 82 vCPU-minutes."]}}